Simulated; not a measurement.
{"formula": "PdPtCuIn", "space_group": "Pmmm", "property": "optical response and colour of a metal", "method": {"name": "r²SCAN", "program": "dft", "known_error": "In our tests on 21 metals, its reflectance near 633 nm missed the measured one by 4 percentage points in the median, but by 19 to 28 in copper, TiN and AuAl₂, and in an earlier test by 38 in VN."}, "notes": ["The spectrum is that of independent particles, without local fields or spin–orbit coupling. The free electrons' damping isn't calculated, but taken as 0.1 eV. The transitions between bands are smeared by 0.1 eV, and their lifetimes, which would smooth peaks and dips, are left out.", "A reflectance is a flat surface's at normal incidence, and the colour is that of its mirror reflection in daylight. They and ε are means over polarisations. The film is free-standing and has that mean ε, and the sunlight is AM1.5G. The sphere is far smaller than the wavelength, and a value for a range is a mean over photon energy.", "r²SCAN puts the filled d bands of Cu too high, so any transitions from them begin too low, in a true metal by some tenths of an eV.", "The lowest plasmon is taken as the first energy at which ε₁ rises through zero with an ε₂ under 2, or under 5 if that zero is sharp."], "structure": {"cell": {"a": 3.714, "b": 4.037, "c": 4.087}, "sites": [["Pd", "1a", 0, 0, 0], ["Pt", "1g", 0, 0.5, 0.5], ["Cu", "1d", 0.5, 0, 0.5], ["In", "1f", 0.5, 0.5, 0]], "relaxed_in": "r²SCAN", "starting_structure": "a calculated one from the Alexandria database"}, "values": {"unscreened_plasma_energy_of_free_electrons_eV": 5.18, "least_unscreened_plasma_energy_over_polarisations_eV": 4.26, "polarisation_of_plasmon_and_onset": "along a", "lowest_plasmon_eV": null, "interband_onset_eV": null, "reflectance_percent": {"450 nm": 54, "550 nm": 59, "633 nm": 61, "650 nm": 62}, "permittivity_at_633_nm": {"ε1": -6.6, "ε2": 18}, "interband_ε2": {"0.5 eV": 63, "0.75 eV": 77, "1 eV": 37, "1.25 eV": 25, "1.5 eV": 23, "2 eV": 17, "3 eV": 11, "5 eV": 6.2}, "plasmonic_quality_−ε1/ε2_at_633_nm": 0.37, "colour_CIELAB": {"L*": 82, "a*": -1, "b*": 4, "C*": 4}, "sunlight_absorbed_by_an_opaque_piece_percent": 35, "daylight_through_a_10_nm_film_percent": 26, "width_of_hyperbolic_range_eV": 0.0, "absorption_of_a_small_sphere_in_water_um2_per_um3": {"400 to 700 nm": 19, "700 to 1350 nm": 4.6}, "mean_interband_ε2_from_800_to_2500_nm": 46}, "ground_state": {"method": "r²SCAN", "program": "dft", "energy_above_hull_meV_per_atom": 17, "magnetic_order": "none"}, "notes_on_the_results": {"notes": ["The free electrons' plasma energy is 5.18 eV (6.3 along a, 4.3 along b and 4.7 along c). The plasmon is given for light polarised along a, where the crystal conducts best. That polarisation's ε₁ first rises through zero at 4.36 eV, but with an ε₂ of 5.2 that is too damped to count as a plasmon. That polarisation has no plasmon up to 24 eV.", "Up to 8 eV, the mean ε₂ of the transitions between bands has a local peak of 87 at 0.6 eV. For light polarised along a, the ε₂ of the transitions between bands is already over 1 at 0.3 eV, the lowest energy that is looked at, so no onset is given.", "At 633 nm, by axis, ε is −13 + 14i along a, −4.3 + 20i along b and −2.6 + 19i along c. Depending on the polarisation, it reflects 70% along a, 58% along b and 56% along c, a contrast of 14 points.", "The absorption of a small sphere of it in water has no strong, clear peak between 0.5 and 5 eV, but rises to 63 μm² per μm³ by 5 eV. The sphere's plasmon needs ε₁ near −3.5 and a small ε₂.", "From 5.02 eV to 7.86 eV, ε₁ is negative for one polarisation and positive for another, and that is the widest of several such stretches. But to count as hyperbolic it has to be larger in size than ε₂ in both, and no such range is 0.05 eV wide. Within that stretch it comes nearest at 6.62 eV, where ε is −0.77 + 4.9i along a, 0.78 + 5.0i along b and −0.59 + 5.5i along c.", "The remaining notes are on the crystal's structure and ground state.", "The crystal lies 17 meV per atom above another structure of this formula, one from OQMD in space group I-4m2."]}, "run_times": {"this_property": ["r²SCAN single point with independent-particle optics (4 atoms, 972 k-points, 66 bands, k·p interpolation between the k-points): 83 s on 4 vCPUs (Intel Xeon)."]}}